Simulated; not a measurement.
{"material": "monolayer MoS₂ on Au(110)", "family": "contacts to monolayer semiconductors", "design": {"channel": "MoS2", "contact": "Au", "face": "(110)"}, "system": "monolayer MoS₂ on Au(110)", "channel": "MoS₂", "contact": "Au", "contact_structure": "fcc", "contact_face": "(110)", "method": "One unstrained sheet on a slab of the contact, relaxed in r²SCAN+rVV10 by our DFT code, with 0.1 eV of Gaussian smearing, from a structure that the learned potential PET-MAD had chosen and relaxed. The Fermi level and the electrostatic potential are from r²SCAN+rVV10 single points in our DFT code. The work of separation is from r²SCAN+rVV10 single points on the whole and its two parts, in our DFT code. The free sheet's HSE06 band edges, from our DFT code, with corrections for spin–orbit coupling and the k-mesh from r²SCAN+rVV10 in VASP 6.6.1 (our patched build), are placed by the electrostatic potential at the sheet's innermost atoms. The values are the cells' weighted mean. The sheet can shift the work function even of this contact's underside, so that is taken from a single point on each bare slab, with the contact's atoms left in place, in r²SCAN+rVV10 in our DFT code. The change in the vacuum level is counted from that bare underside too, so it includes any change that the sheet makes by moving the contact's top atoms.", "check_against_measurements": {"summary": "Against published spectra of 18 monolayers on clean conductors (such as those of Bruix et al.), hole barriers were 0.20 eV off (root mean square, and 0.64 at worst), and the change from one channel to another 0.13 eV off, while three monolayer transistors' electron barriers (Xing et al. and Liu et al.) were 0.16 to 0.63 eV under the calculated ones. The change from one contact to another is much less sure: in those spectra it was 0.23 eV off, no better than predicting no change (0.20), and in devices, mostly of thicker flakes that were calculated as one sheet, it was 0.34 eV off against 0.42, a gain that rests on one laboratory's series, with only 5 of 14 large calculated changes measured at half their size or more. One more measured contact gave no result, as its relaxation didn't settle. A later comparison, with one spectrum each of MoSSe, WSSe, PtTe₂, phosphorene, arsenene and PbI₂ (such as that of Sakano et al.), was worse: their hole barriers were 0.38 eV off (0.73 for phosphorene), and a change of channel 0.41 eV, against 0.73 for predicting none. Beyond those, only the dichalcogenides of Mo and W, PtSe₂, InSe and GaSe were compared. The other properties, the metallic compounds and most of the other contacts weren't.", "properties": {"electron barrier": {"bar": "missed, with an error of 0.23 eV in a change of contact in spectra, against 0.20 for predicting no change, though it met the bar in devices and, over all the spectra, for a change of channel", "least_change_taken_as_resolved": "0.45 eV"}, "hole barrier": {"bar": "missed, with an error of 0.23 eV in a change of contact in spectra, against 0.20 for predicting no change, though it met the bar in devices and, over all the spectra, for a change of channel", "least_change_taken_as_resolved": "0.45 eV"}}, "failed": {"a barrier's change between two contacts, against spectra": "an error in a change of 0.23 eV, against a bar of 0.40 and 0.20 for predicting no change, though it beat that against devices"}}, "limits": "This is an ideal, clean and static contact to an undoped sheet, unlike a metal that is evaporated straight onto one. The free sheet's edges are moved rigidly, which leaves out the contact's screening of the gap and the mixing of their states. Barriers read from transistors can be far lower. Only pure Fe, Co and Ni have spin, and no charge density wave is looked for, though a contact's free top layer can relax into one. A thin slab's work function and the change in its vacuum level swing with its thickness, and the sheet can settle differently on each slab. Here the two slabs' changes are 0.20 eV apart (4.0% of the work function).", "caution": "Some of these results are doubtful; see the notes after them.", "definitions": "The electron barrier is the sheet's conduction edge less the Fermi level, and the hole barrier the Fermi level less its valence edge. The spacing is between the two facing planes of atoms. The work of separation parts the two without letting either relax.", "free_sheet": {"structure": "2H", "lattice_A": [3.172, 3.172], "ionisation_energy_eV": 6.305, "electron_affinity_eV": 4.228}, "values": {"electron_barrier_eV": 0.48, "hole_barrier_eV": 1.597, "work_function_of_slab_underside_eV": 5.039, "vacuum_level_change_on_adding_sheet_eV": -0.325, "rigid_work_of_separation_J_per_m2": 0.773, "spacing_between_outer_planes_A": 2.466}, "cells": [{"contact_thickness": "6 planes", "contact_strains": [0.0369, -0.0276], "area_A2": 95.87, "weight": 0.5, "values": {"electron_barrier_eV": 0.376, "hole_barrier_eV": 1.701, "work_function_of_slab_underside_eV": 5.03, "vacuum_level_change_on_adding_sheet_eV": -0.425, "rigid_work_of_separation_J_per_m2": 0.785, "spacing_between_outer_planes_A": 2.449}, "largest_force_eV_per_A": 0.013, "structure_from_learned_potential": {"cell_A": [[-1.586, 8.242, 0.0], [-11.103, -2.747, 0.0], [0.0, 0.0, 26.847]], "symbols": ["Mo", "S", "S", "Mo", "S", "S", "Mo", "S", "S", "Mo", "S", "S", "Mo", "S", "S", "Mo", "S", "S", "Mo", "S", "S", "Mo", "S", "S", "Mo", "S", "S", "Mo", "S", "S", "Mo", "S", "S", "Au", "Au", "Au", "Au", "Au", "Au", "Au", "Au", "Au", "Au", "Au", "Au", "Au", "Au", "Au", "Au", "Au", "Au", "Au", "Au", "Au", "Au", "Au", "Au", "Au", "Au", "Au", "Au", "Au", "Au", "Au", "Au", "Au", "Au", "Au", "Au", "Au", "Au", "Au", "Au", "Au", "Au", "Au", "Au", "Au", "Au", "Au", "Au"], "positions_A": [[-13.824, 4.313, 18.27], [-13.826, 6.152, 19.823], [-13.813, 6.139, 16.7], [-15.421, 7.058, 18.268], [-15.432, 8.895, 19.82], [-15.442, 8.892, 16.7], [-10.656, 4.301, 18.258], [-10.655, 6.141, 19.812], [-10.626, 6.148, 16.7], [-12.243, 7.066, 18.262], [-12.254, 8.887, 19.833], [-12.255, 8.899, 16.706], [-13.837, 9.811, 18.274], [-13.825, 11.642, 19.831], [-13.833, 11.639, 16.707], [-7.495, 4.309, 18.253], [-7.48, 6.138, 19.822], [-7.461, 6.176, 16.7], [-9.058, 7.072, 18.273], [-9.074, 8.89, 19.846], [-9.075, 8.895, 16.723], [-10.662, 9.802, 18.282], [-10.658, 11.646, 19.824], [-10.664, 11.617, 16.699], [-4.328, 4.319, 18.263], [-4.307, 6.143, 19.833], [-4.31, 6.172, 16.701], [-5.885, 7.072, 18.279], [-5.896, 8.901, 19.843], [-5.896, 8.893, 16.72], [-7.491, 9.799, 18.279], [-7.498, 11.646, 19.818], [-7.506, 11.617, 16.696], [-0.702, 4.14, 14.124], [-0.097, -0.033, 14.162], [-3.473, 3.438, 14.173], [-2.852, -0.739, 14.153], [-6.281, 2.798, 14.182], [-5.625, -1.431, 14.194], [-9.059, 2.119, 14.129], [-8.427, -2.086, 14.203], [-10.921, 3.8, 12.834], [-10.098, -0.346, 12.814], [-2.576, 5.824, 12.843], [-1.79, 1.7, 12.81], [-5.344, 5.136, 12.826], [-4.573, 1.02, 12.86], [-8.141, 4.484, 12.819], [-7.327, 0.343, 12.869], [-8.327, -2.06, 11.293], [-9.12, 2.06, 11.293], [-11.103, -2.747, 11.293], [-11.896, 1.374, 11.293], [-2.776, -0.687, 11.293], [-3.569, 3.434, 11.293], [-5.552, -1.374, 11.293], [-6.345, 2.747, 11.293], [-7.336, 0.343, 9.862], [-8.129, 4.464, 9.862], [-10.112, -0.343, 9.862], [-10.905, 3.778, 9.862], [-1.784, 1.717, 9.862], [-2.578, 5.838, 9.862], [-4.56, 1.03, 9.862], [-5.353, 5.151, 9.862], [-6.345, 2.747, 8.271], [-5.552, -1.374, 8.271], [-9.12, 2.06, 8.271], [-8.327, -2.06, 8.271], [-0.793, 4.121, 8.271], [0.0, 0.0, 8.271], [-3.569, 3.434, 8.271], [-2.776, -0.687, 8.271], [-5.353, 5.151, 7.0], [-4.56, 1.03, 7.0], [-8.129, 4.464, 7.0], [-7.336, 0.343, 7.0], [-10.905, 3.778, 7.0], [-10.112, -0.343, 7.0], [-2.578, 5.838, 7.0], [-1.784, 1.717, 7.0]]}, "structure_after_dft": {"cell_A": [[-1.586, 8.242, 0.0], [-11.103, -2.747, 0.0], [0.0, 0.0, 26.847]], "symbols": ["Mo", "S", "S", "Mo", "S", "S", "Mo", "S", "S", "Mo", "S", "S", "Mo", "S", "S", "Mo", "S", "S", "Mo", "S", "S", "Mo", "S", "S", "Mo", "S", "S", "Mo", "S", "S", "Mo", "S", "S", "Au", "Au", "Au", "Au", "Au", "Au", "Au", "Au", "Au", "Au", "Au", "Au", "Au", "Au", "Au", "Au", "Au", "Au", "Au", "Au", "Au", "Au", "Au", "Au", "Au", "Au", "Au", "Au", "Au", "Au", "Au", "Au", "Au", "Au", "Au", "Au", "Au", "Au", "Au", "Au", "Au", "Au", "Au", "Au", "Au", "Au", "Au", "Au"], "positions_A": [[-13.838, 4.308, 18.16], [-13.839, 6.142, 19.709], [-13.82, 6.126, 16.583], [-15.435, 7.049, 18.154], [-15.447, 8.886, 19.704], [-15.472, 8.883, 16.591], [-10.672, 4.295, 18.143], [-10.673, 6.126, 19.707], [-10.632, 6.143, 16.594], [-12.254, 7.051, 18.151], [-12.271, 8.88, 19.711], [-12.279, 8.885, 16.596], [-13.857, 9.801, 18.154], [-13.839, 11.628, 19.71], [-13.852, 11.632, 16.585], [-7.511, 4.302, 18.145], [-7.492, 6.127, 19.721], [-7.476, 6.173, 16.604], [-9.073, 7.056, 18.174], [-9.091, 8.885, 19.732], [-9.084, 8.874, 16.614], [-10.676, 9.792, 18.163], [-10.678, 11.63, 19.705], [-10.678, 11.603, 16.578], [-4.345, 4.312, 18.153], [-4.316, 6.135, 19.722], [-4.33, 6.172, 16.596], [-5.901, 7.065, 18.179], [-5.906, 8.896, 19.73], [-5.913, 8.878, 16.607], [-7.505, 9.794, 18.171], [-7.515, 11.638, 19.708], [-7.527, 11.61, 16.591], [-0.663, 4.144, 14.126], [-0.084, -0.012, 14.144], [-3.446, 3.452, 14.144], [-2.828, -0.744, 14.144], [-6.257, 2.83, 14.152], [-5.606, -1.424, 14.161], [-9.035, 2.178, 14.138], [-8.408, -2.083, 14.152], [-10.918, 3.804, 12.866], [-10.076, -0.326, 12.85], [-2.548, 5.826, 12.886], [-1.772, 1.708, 12.844], [-5.319, 5.15, 12.863], [-4.557, 1.021, 12.916], [-8.125, 4.501, 12.845], [-7.32, 0.373, 12.928], [-8.327, -2.06, 11.329], [-9.12, 2.06, 11.329], [-11.103, -2.747, 11.329], [-11.896, 1.374, 11.329], [-2.776, -0.687, 11.329], [-3.569, 3.434, 11.329], [-5.552, -1.374, 11.329], [-6.345, 2.747, 11.329], [-7.336, 0.343, 9.969], [-8.129, 4.464, 9.969], [-10.112, -0.343, 9.969], [-10.905, 3.778, 9.969], [-1.784, 1.717, 9.969], [-2.578, 5.838, 9.969], [-4.56, 1.03, 9.969], [-5.353, 5.151, 9.969], [-6.345, 2.747, 8.396], [-5.552, -1.374, 8.396], [-9.12, 2.06, 8.396], [-8.327, -2.06, 8.396], [-0.793, 4.121, 8.396], [0.0, 0.0, 8.396], [-3.569, 3.434, 8.396], [-2.776, -0.687, 8.396], [-5.353, 5.151, 7.152], [-4.56, 1.03, 7.152], [-8.129, 4.464, 7.152], [-7.336, 0.343, 7.152], [-10.905, 3.778, 7.152], [-10.112, -0.343, 7.152], [-2.578, 5.838, 7.152], [-1.784, 1.717, 7.152]]}}, {"contact_thickness": "7 planes", "contact_strains": [0.0369, -0.0276], "area_A2": 95.87, "weight": 0.5, "values": {"electron_barrier_eV": 0.584, "hole_barrier_eV": 1.493, "work_function_of_slab_underside_eV": 5.047, "vacuum_level_change_on_adding_sheet_eV": -0.225, "rigid_work_of_separation_J_per_m2": 0.76, "spacing_between_outer_planes_A": 2.483}, "largest_force_eV_per_A": 0.03, "structure_from_learned_potential": {"cell_A": [[-1.586, 8.242, 0.0], [-11.103, -2.747, 0.0], [0.0, 0.0, 28.285]], "symbols": ["Mo", "S", "S", "Mo", "S", "S", "Mo", "S", "S", "Mo", "S", "S", "Mo", "S", "S", "Mo", "S", "S", "Mo", "S", "S", "Mo", "S", "S", "Mo", "S", "S", "Mo", "S", "S", "Mo", "S", "S", "Au", "Au", "Au", "Au", "Au", "Au", "Au", "Au", "Au", "Au", "Au", "Au", "Au", "Au", "Au", "Au", "Au", "Au", "Au", "Au", "Au", "Au", "Au", "Au", "Au", "Au", "Au", "Au", "Au", "Au", "Au", "Au", "Au", "Au", "Au", "Au", "Au", "Au", "Au", "Au", "Au", "Au", "Au", "Au", "Au", "Au", "Au", "Au", "Au", "Au", "Au", "Au", "Au", "Au", "Au", "Au"], "positions_A": [[-12.904, 5.363, 19.712], [-12.896, 7.2, 21.262], [-12.902, 7.183, 18.138], [-14.481, 8.105, 19.698], [-14.484, 9.945, 21.25], [-14.458, 9.937, 18.129], [-9.732, 5.356, 19.719], [-9.733, 7.202, 21.257], [-9.738, 7.169, 18.132], [-11.315, 8.1, 19.689], [-11.31, 9.936, 21.251], [-11.279, 9.96, 18.139], [-12.893, 10.868, 19.701], [-12.908, 12.685, 21.276], [-12.905, 12.694, 18.15], [-6.56, 5.358, 19.712], [-6.569, 7.203, 21.252], [-6.582, 7.184, 18.135], [-8.156, 8.114, 19.693], [-8.134, 9.939, 21.267], [-8.124, 9.98, 18.136], [-9.711, 10.872, 19.715], [-9.726, 12.694, 21.285], [-9.728, 12.692, 18.162], [-3.386, 5.367, 19.696], [-3.397, 7.195, 21.258], [-3.405, 7.203, 18.132], [-4.98, 8.12, 19.701], [-4.962, 9.944, 21.268], [-4.971, 9.962, 18.14], [-6.544, 10.869, 19.714], [-6.549, 12.703, 21.271], [-6.549, 12.689, 18.147], [-0.903, 4.099, 15.625], [0.082, 0.037, 15.575], [-3.658, 3.38, 15.599], [-2.674, -0.692, 15.605], [-6.42, 2.683, 15.623], [-5.472, -1.347, 15.644], [-9.214, 2.016, 15.655], [-8.271, -1.991, 15.606], [-10.889, 3.78, 14.291], [-10.134, -0.319, 14.274], [-2.575, 5.827, 14.247], [-1.792, 1.712, 14.299], [-5.369, 5.132, 14.29], [-4.551, 1.004, 14.285], [-8.134, 4.462, 14.327], [-7.339, 0.347, 14.268], [-8.327, -2.06, 12.768], [-9.12, 2.06, 12.768], [-11.103, -2.747, 12.768], [-11.896, 1.374, 12.768], [-2.776, -0.687, 12.768], [-3.569, 3.434, 12.768], [-5.552, -1.374, 12.768], [-6.345, 2.747, 12.768], [-7.336, 0.343, 11.27], [-8.129, 4.464, 11.27], [-10.112, -0.343, 11.27], [-10.905, 3.778, 11.27], [-1.784, 1.717, 11.27], [-2.578, 5.838, 11.27], [-4.56, 1.03, 11.27], [-5.353, 5.151, 11.27], [-6.345, 2.747, 9.86], [-5.552, -1.374, 9.86], [-9.12, 2.06, 9.86], [-8.327, -2.06, 9.86], [-0.793, 4.121, 9.86], [0.0, 0.0, 9.86], [-3.569, 3.434, 9.86], [-2.776, -0.687, 9.86], [-5.353, 5.151, 8.243], [-4.56, 1.03, 8.243], [-8.129, 4.464, 8.243], [-7.336, 0.343, 8.243], [-10.905, 3.778, 8.243], [-10.112, -0.343, 8.243], [-2.578, 5.838, 8.243], [-1.784, 1.717, 8.243], [-2.776, -0.687, 7.0], [-3.569, 3.434, 7.0], [-5.552, -1.374, 7.0], [-6.345, 2.747, 7.0], [-8.327, -2.06, 7.0], [-9.12, 2.06, 7.0], [-11.103, -2.747, 7.0], [-11.896, 1.374, 7.0]]}, "structure_after_dft": {"cell_A": [[-1.586, 8.242, 0.0], [-11.103, -2.747, 0.0], [0.0, 0.0, 28.285]], "symbols": ["Mo", "S", "S", "Mo", "S", "S", "Mo", "S", "S", "Mo", "S", "S", "Mo", "S", "S", "Mo", "S", "S", "Mo", "S", "S", "Mo", "S", "S", "Mo", "S", "S", "Mo", "S", "S", "Mo", "S", "S", "Au", "Au", "Au", "Au", "Au", "Au", "Au", "Au", "Au", "Au", "Au", "Au", "Au", "Au", "Au", "Au", "Au", "Au", "Au", "Au", "Au", "Au", "Au", "Au", "Au", "Au", "Au", "Au", "Au", "Au", "Au", "Au", "Au", "Au", "Au", "Au", "Au", "Au", "Au", "Au", "Au", "Au", "Au", "Au", "Au", "Au", "Au", "Au", "Au", "Au", "Au", "Au", "Au", "Au", "Au", "Au"], "positions_A": [[-12.912, 5.359, 19.64], [-12.903, 7.191, 21.191], [-12.908, 7.184, 18.065], [-14.486, 8.107, 19.636], [-14.488, 9.941, 21.191], [-14.458, 9.938, 18.069], [-9.735, 5.356, 19.654], [-9.741, 7.197, 21.195], [-9.743, 7.171, 18.069], [-11.32, 8.102, 19.63], [-11.314, 9.932, 21.198], [-11.281, 9.961, 18.086], [-12.895, 10.86, 19.647], [-12.914, 12.687, 21.206], [-12.908, 12.684, 18.087], [-6.564, 5.359, 19.654], [-6.574, 7.203, 21.195], [-6.592, 7.185, 18.082], [-8.161, 8.116, 19.639], [-8.134, 9.938, 21.211], [-8.134, 9.979, 18.083], [-9.714, 10.868, 19.664], [-9.731, 12.696, 21.221], [-9.729, 12.684, 18.098], [-3.388, 5.363, 19.638], [-3.401, 7.196, 21.191], [-3.42, 7.197, 18.073], [-4.988, 8.118, 19.64], [-4.963, 9.942, 21.202], [-4.981, 9.963, 18.075], [-6.55, 10.867, 19.656], [-6.551, 12.7, 21.208], [-6.553, 12.685, 18.083], [-0.895, 4.091, 15.596], [0.104, 0.059, 15.576], [-3.651, 3.384, 15.588], [-2.653, -0.68, 15.588], [-6.412, 2.686, 15.609], [-5.461, -1.335, 15.602], [-9.208, 2.022, 15.612], [-8.258, -1.966, 15.598], [-10.888, 3.796, 14.291], [-10.129, -0.315, 14.266], [-2.564, 5.834, 14.248], [-1.785, 1.712, 14.286], [-5.359, 5.131, 14.292], [-4.54, 1.011, 14.288], [-8.131, 4.468, 14.343], [-7.33, 0.356, 14.265], [-8.327, -2.06, 12.778], [-9.12, 2.06, 12.778], [-11.103, -2.747, 12.778], [-11.896, 1.374, 12.778], [-2.776, -0.687, 12.778], [-3.569, 3.434, 12.778], [-5.552, -1.374, 12.778], [-6.345, 2.747, 12.778], [-7.336, 0.343, 11.307], [-8.129, 4.464, 11.307], [-10.112, -0.343, 11.307], [-10.905, 3.778, 11.307], [-1.784, 1.717, 11.307], [-2.578, 5.838, 11.307], [-4.56, 1.03, 11.307], [-5.353, 5.151, 11.307], [-6.345, 2.747, 9.91], [-5.552, -1.374, 9.91], [-9.12, 2.06, 9.91], [-8.327, -2.06, 9.91], [-0.793, 4.121, 9.91], [0.0, 0.0, 9.91], [-3.569, 3.434, 9.91], [-2.776, -0.687, 9.91], [-5.353, 5.151, 8.323], [-4.56, 1.03, 8.323], [-8.129, 4.464, 8.323], [-7.336, 0.343, 8.323], [-10.905, 3.778, 8.323], [-10.112, -0.343, 8.323], [-2.578, 5.838, 8.323], [-1.784, 1.717, 8.323], [-2.776, -0.687, 7.08], [-3.569, 3.434, 7.08], [-5.552, -1.374, 7.08], [-6.345, 2.747, 7.08], [-8.327, -2.06, 7.08], [-9.12, 2.06, 7.08], [-11.103, -2.747, 7.08], [-11.896, 1.374, 7.08]]}}], "notes_on_the_results": {"notes": ["some of the sheet's atoms lie about a bond's length from the contact's, so mixed states may lie in its gap"]}, "run_times": ["starting structure from the learned potential PET-MAD, 2 runs (81 to 89 atoms): 51 to 54 s each on 16 vCPUs (AMD EPYC).", "r²SCAN+rVV10 relaxation in our DFT code, 2 runs (81 to 89 atoms): 802 to 1,387 s each on 16 vCPUs (Intel Xeon).", "r²SCAN+rVV10 single point in our DFT code, 2 runs (81 to 89 atoms): 110 to 111 s each on 60 vCPUs (AMD EPYC, Intel Xeon).", "r²SCAN+rVV10 single points on the whole and its two parts in our DFT code (81 atoms): 268 s on 16 vCPUs (Intel Xeon).", "r²SCAN+rVV10 single points on the whole and its two parts in our DFT code (89 atoms): 274 s on 16 vCPUs (AMD EPYC).", "single point in r²SCAN+rVV10, in our DFT code, 2 runs (48 to 56 atoms): 65 to 75 s each on 16 vCPUs (AMD EPYC, Intel Xeon)."]}